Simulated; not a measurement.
{"formula": "CsHB2P2O9", "space_group": "P2_1/c", "property": "Bader charges", "method": {"name": "r²SCAN, with Bader's analysis of the density", "program": "our DFT code", "known_error": "In our tests on over 100 crystals, our DFT code's and VASP's mean charges of an element differed by 0.01 e in the median, and by about 0.3 e at most, in perchlorates, where our DFT code's match a calculation with all the electrons."}, "notes": ["Sites are numbered by element in the order of the structure's list, and are given only where an element's atoms differ by 0.05 e or more.", "A Bader charge is not an oxidation state: in a salt it's usually smaller, and in an alloy it also counts how the atoms share the space.", "Our own script averages the atoms' charges, and gives any maximum of the density on a bond between two like atoms of a non-metal or metalloid to those atoms.", "The remaining notes are on the crystal's structure and ground state.", "The gap in r²SCAN is typically 20 to 30% too narrow, by our tests."], "structure": {"cell": {"a": 6.83, "b": 12.399, "c": 8.998, "beta": 98.2}, "sites": [["Cs", "4e", 0.2221, 0.1188, 0.1884], ["H", "4e", 0.2758, 0.5141, 0.4024], ["B", "4e", 0.1139, 0.6365, 0.9719], ["B", "4e", 0.4247, 0.6427, 0.8613], ["P", "4e", 0.2196, 0.0397, 0.6686], ["P", "4e", 0.3628, 0.7055, 0.5593], ["O", "4e", 0.1007, 0.1331, 0.5884], ["O", "4e", 0.138, 0.5707, 0.1154], ["O", "4e", 0.1486, 0.7494, 0.0202], ["O", "4e", 0.1998, 0.0463, 0.8374], ["O", "4e", 0.234, 0.6002, 0.8677], ["O", "4e", 0.3753, 0.593, 0.5031], ["O", "4e", 0.4354, 0.0501, 0.6428], ["O", "4e", 0.4354, 0.7141, 0.7296], ["O", "4e", 0.4991, 0.7114, 0.9929]], "relaxed_in": "r²SCAN", "starting_structure": "a calculated one from the Materials Project"}, "values": {"mean_charges_e": {"Cs": 0.93, "H": 0.68, "B": 2.46, "P": 3.9, "O": -1.59}, "charges_of_unlike_sites_e": {"O1": -1.61, "O2": -1.61, "O3": -1.61, "O4": -1.49, "O5": -1.65, "O6": -1.54, "O7": -1.6, "O8": -1.62, "O9": -1.61}, "mean_basin_volumes_Å3": {"Cs": 36.2, "H": 1.1, "B": 1.1, "P": 2.7, "O": 15.6}}, "ground_state": {"method": "r²SCAN", "program": "our DFT code", "energy_above_hull_meV_per_atom": 0, "magnetic_order": "none"}, "run_times": {"this_property": ["Our DFT code, r²SCAN single point with Bader charges (60 atoms, 48 k-points): 57 s on 16 vCPUs (AMD EPYC)."]}}